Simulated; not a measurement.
{"formula": "PdSi64", "space_group": "R-3m", "property": "Bader charges", "method": {"name": "r²SCAN, with Bader's analysis of the density", "program": "our DFT code", "known_error": "In our tests on over 100 crystals, our DFT code's and VASP's mean charges of an element differed by 0.01 e in the median, and by about 0.3 e at most, in perchlorates, where our DFT code's match a calculation with all the electrons."}, "notes": ["Sites are numbered by element in the order of the structure's list, and are given only where an element's atoms differ by 0.05 e or more.", "A Bader charge is not an oxidation state: in a salt it's usually smaller, and in an alloy it also counts how the atoms share the space.", "Our own script averages the atoms' charges, and gives any maximum of the density on a bond between two like atoms of a non-metal or metalloid to those atoms.", "The remaining notes are on the crystal's structure and ground state.", "In an intermetallic compound, boride, carbide or silicide of a transition metal, the gap in r²SCAN can be too wide as well as too narrow."], "structure": {"cell": {"a": 15.459, "c": 18.898}, "sites": [["Pd", "3a", 0, 0, 0], ["Si", "6c", 0, 0, 0.1846], ["Si", "6c", 0, 0, 0.3102], ["Si", "18h", 0.0829, 0.9171, 0.3534], ["Si", "18h", 0.0829, 0.9171, 0.4784], ["Si", "18h", 0.0845, 0.9155, 0.8539], ["Si", "18h", 0.0882, 0.9118, 0.9784], ["Si", "18h", 0.1646, 0.8354, 0.6431], ["Si", "18h", 0.1665, 0.8335, 0.5186], ["Si", "36i", 0.0004, 0.25, 0.3131], ["Si", "36i", 0.0003, 0.2505, 0.8117]], "relaxed_in": "r²SCAN", "starting_structure": "a calculated one from the Open Quantum Materials Database"}, "values": {"mean_charges_e": {"Pd": -0.7, "Si": 0.01}, "charges_of_unlike_sites_e": {"Si1": 0.01, "Si2": -0.01, "Si3": 0.0, "Si4": 0.0, "Si5": 0.02, "Si6": -0.01, "Si7": 0.09, "Si8": 0.01, "Si9": 0.0, "Si10": 0.0}, "mean_basin_volumes_Å3": {"Pd": 18.7, "Si": 20.1}}, "ground_state": {"method": "r²SCAN", "program": "our DFT code", "energy_above_hull_meV_per_atom": 29, "magnetic_order": "none"}, "run_times": {"this_property": ["Our DFT code, r²SCAN single point with Bader charges (65 atoms, 32 k-points): 49 s on 16 vCPUs (AMD EPYC)."]}}